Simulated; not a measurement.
{"molecule": "Si(OMe)3(OiPr)", "what": "How isopropoxytrimethoxysilane ionises, takes up an electron and breaks into ions, in the gas", "formula": "C6H16O4Si", "ligands": {"OMe": "methoxo", "OiPr": "isopropoxo"}, "about": "Each species is calculated as one molecule in vacuum, in its lowest form found. Molecules are chosen to fill series, and some have never been made.", "series": ["The ions of Si(OiPr)X3, in the gas", "The ions of Si(OMe)3X, in the gas", "Ions by the loss of X from Si(OiPr)X3, in the gas", "Ions by the loss of OMe from Si(OMe)3X, in the gas", "Ions by the loss of OiPr from Si(OiPr)X3, in the gas", "Ions by the loss of X from Si(OMe)3X, in the gas"], "method": {"program": "PySCF 2.15.1, with density fitting. Our own code converges most of its orbitals, by direct minimisation, moves the atoms, and does some of its sums in a faster order.", "structures": "Relaxed in ωB97X-D3(BJ) and def2-TZVP (def2-SVP on C and H past 12 atoms), with core potentials beyond Kr, and with diffuse s and p functions for an anion. Differences of its forces gave the harmonic vibrations. Hirshfeld's charges and spins rest on spherical, spin-restricted Hartree–Fock atoms in their ground configurations, with fractional fillings.", "search": "A neutral's shapes, conformers and spins were searched with the learned potential OrbMol-v2, and then with DFT. Each ion was relaxed in its likely spins, first in def2-SVP, from the neutral's structure, from forms that the potential proposed and, with up to 8 atoms, from stretched and bent ones. It's the lowest form that any start reached, even if its bonds changed. Other isomers weren't searched for, and may lie lower.", "energies": "Differences of single points on those structures, with all electrons and scalar relativity (X2C), in x2c-TZVPPall with diffuse s, p and d functions (on H, x2c-TZVPall with a diffuse s). Each electronic state is the lowest found in ωB97X-D3(BJ), and the other methods start from it. Open shells are unrestricted, and so is a singlet where that was found to lower it. The main method is ωB97M-V, whose VV10 term is added after convergence, and B2GP-PLYP is a double hybrid. Each species has the spin that is lowest in ωB97M-V, unless all three other functionals put another lower. PBE0, and r²SCAN more so, tend to spread a hole or an extra electron too widely, which makes such ions too stable. An anion counts only if it holds its electron, in ωB97M-V and at its own structure, since the energy of one that doesn't depends on the basis.", "shared_terms": "Every method's value includes the same spin–orbit shift, from two-component X2C with Boettger's screening, in a split-valence basis, with 30% exact and 70% non-collinear Slater exchange, whose spin part is scaled where a transition metal's spin would otherwise change. In tests that scaling itself lowered a state by up to 0.14 eV (2% of an ionisation energy), and which states had it isn't recorded. The shift can also miss much of a degenerate level's lowering, which matters most in small radicals of heavy metals. Adiabatic values and thresholds are for 0 K, with the same unscaled zero-point energies. Vertical ones have none. An affinity is positive where the anion lies below the neutral.", "neutrals_whose_search_was_refined_in_PBE0-D3(BJ)_in_dft": ["Si(OMe)3(OiPr)", "Si(OMe)2(OiPr)", "OCH3", "Si(OMe)3", "OiPr"]}, "checks_against_measurements": ["On 58 measured vertical ionisation energies of main-group molecules (all closed-shell, and mostly halides, hydrides and organics), ωB97M-V is off by a mean of 0.14 eV (1.3%), which passes the limit of 3% that was set beforehand, as do its trends. It had no case like this one, so this counts as unchecked.", "On 34 measured adiabatic ionisation energies of main-group molecules (mostly small hydrides, halides and alkyls, and none of Ga, In, Sn or Zn), ωB97M-V is off by a mean of 0.16 eV (1.6%), which passes the limit of 3% that was set beforehand, as do its trends. It had no case like this one, so this counts as unchecked.", "On 16 measured thresholds of dissociative ionisation (of halomethanes, three hydrides and three carbonyls), ωB97M-V is off by a mean of 0.25 eV (2.1%), which passes the limit of 3% that was set beforehand, as do its trends. It had no case like this one, so this counts as unchecked.", "Vertical affinities and the other thresholds have no check of their own."], "check_of_the_search": "120 of these molecules, of up to 25 atoms, were drawn at random and calculated again from other starts, with twice the search. Of 63 main-group ones, 59 kept their ionisation energies and adiabatic affinity within 0.05 eV (about 0.5% of an ionisation energy), and in 1 a value changed by over 0.2 eV or only one search found the ion. Of 57 with a transition metal, 54 kept their ionisation energies and adiabatic affinity within 0.05 eV (about 0.5% of an ionisation energy), and in none a value changed by over 0.2 eV or only one search found the ion.", "check_in_a_second_code": "Psi4 1.11 repeated ωB97M-V's single points for 56 small molecules drawn at random, from its own first guess and with no search for the electronic state. Of 99 adiabatic ionisation energies and affinities, 88 agree within 0.02 eV (about 0.2% of an ionisation energy, or 1% of an affinity), and 9 differ by over 0.1 eV. In 8 of those Psi4's total energies are the higher, as they would be if it stopped in a higher state. The median difference is 0.3 meV. ", "ionisation": {"vertical_ionisation_energy": {"eV": {"ωB97M-V": 10.19, "PBE0-D3(BJ)": 9.67, "r²SCAN-D4": 9.19, "B2GP-PLYP-D3(BJ)": 10.34}, "agreement": "They agree on its sign, and span 1.15 eV (11% of ωB97M-V's).", "of_which_eV": {"spin–orbit": 0.0}}, "adiabatic_ionisation_energy": {"eV": {"ωB97M-V": 9.3, "PBE0-D3(BJ)": 9.09, "r²SCAN-D4": 8.87, "B2GP-PLYP-D3(BJ)": 9.33}, "agreement": "They agree on its sign, and span 0.46 eV (5% of ωB97M-V's).", "of_which_eV": {"zero-point": -0.08, "spin–orbit": 0.0}}, "the_ion's_relaxation_from_the_neutral's_structure_in_ωB97M-V_eV": -0.81, "the_orbital_that_is_emptied_in_ωB97M-V": {"percent_on": {"O 2p": 70, "C 2p": 19, "H 1s": 7}, "rms_radius_Å": 2.0, "without_that_electron_it_is_a": "doublet"}}, "attachment": {"notes": ["At the neutral's structure, Si(OMe)3(OiPr)⁻ isn't bound in these calculations, so no vertical affinity is given.", "No form of Si(OMe)3(OiPr)⁻ was found that holds its electron and lies less than 1 eV above Si(OMe)3(OiPr), in ωB97X-D3(BJ) and without zero-point energy."]}, "breaking": {"a_threshold_is": "The least energy that an electron has to bring, for two parts at rest in their lowest forms. An ion can appear later than that, since no barrier or rate of breaking is calculated, and attachment happens only at the molecule's resonances, which aren't calculated either. A negative threshold means that the step gives out energy. To break a bond into neutrals or an ion pair, an electron usually has to excite the molecule first, which can take several eV more than the energy given. Only the breaks that are listed were calculated, and another, such as one within a ligand or the loss of H2 or HX, may need less.", "breaks": [{"parts": [{"species": "Si(OMe)2(OiPr)", "name": "isopropoxodimethoxosilicon", "spins": {"Si(OMe)2(OiPr)": "doublet", "Si(OMe)2(OiPr)⁺": "singlet", "Si(OMe)2(OiPr)⁻": "singlet"}, "in_ωB97M-V_eV": {"adiabatic ionisation energy": 5.78, "adiabatic electron affinity": 1.57}}, {"species": "OCH3", "name": "methoxy radical", "spins": {"OCH3": "doublet", "OCH3⁺": "singlet", "OCH3⁻": "singlet"}, "in_ωB97M-V_eV": {"adiabatic ionisation energy, to OCH3⁺ (rearranged)": 7.17, "adiabatic electron affinity": 1.46}, "notes": ["OCH3⁺ has 1 stretched or broken C–H bond (1.89 Å) and 1 new O–H contact at a bonding distance (0.98 Å).", "In the search's def2-SVP, the lowest form with the neutral's bonds is a triplet 3.5 eV higher, which may not be a minimum."]}], "thresholds": [{"bond dissociation energy at 0 K": "Si(OMe)3(OiPr) → Si(OMe)2(OiPr) + OCH3", "eV": {"ωB97M-V": 5.36, "PBE0-D3(BJ)": 5.02, "r²SCAN-D4": 4.96, "B2GP-PLYP-D3(BJ)": 5.32}, "agreement": "They agree on its sign, and span 0.40 eV (7% of ωB97M-V's).", "of_which_eV": {"zero-point": -0.21, "spin–orbit": 0.0}}, {"dissociative ionisation": "e⁻ + Si(OMe)3(OiPr) → Si(OMe)2(OiPr)⁺ + OCH3 + 2 e⁻", "eV": {"ωB97M-V": 11.15, "PBE0-D3(BJ)": 11.01, "r²SCAN-D4": 10.99, "B2GP-PLYP-D3(BJ)": 11.13}, "agreement": "They agree on its sign, and span 0.16 eV (1% of ωB97M-V's).", "of_which_eV": {"zero-point": -0.15, "spin–orbit": 0.0}, "dissociation_energy_of_Si(OMe)3(OiPr)⁺_into_these_in_ωB97M-V_eV": 1.85}, {"dissociative ionisation": "e⁻ + Si(OMe)3(OiPr) → Si(OMe)2(OiPr) + OCH3⁺ (rearranged) + 2 e⁻", "eV": {"ωB97M-V": 12.54, "PBE0-D3(BJ)": 12.39, "r²SCAN-D4": 12.4, "B2GP-PLYP-D3(BJ)": 12.49}, "agreement": "They agree on its sign, and span 0.15 eV (1% of ωB97M-V's).", "of_which_eV": {"zero-point": -0.1, "spin–orbit": 0.0}, "dissociation_energy_of_Si(OMe)3(OiPr)⁺_into_these_in_ωB97M-V_eV": 3.24}, {"dissociative attachment": "e⁻ + Si(OMe)3(OiPr) → Si(OMe)2(OiPr)⁻ + OCH3", "eV": {"ωB97M-V": 3.79, "PBE0-D3(BJ)": 3.69, "r²SCAN-D4": 3.7, "B2GP-PLYP-D3(BJ)": 3.98}, "agreement": "They agree on its sign, and span 0.29 eV (8% of ωB97M-V's).", "of_which_eV": {"zero-point": -0.28, "spin–orbit": 0.0}}, {"dissociative attachment": "e⁻ + Si(OMe)3(OiPr) → Si(OMe)2(OiPr) + OCH3⁻", "eV": {"ωB97M-V": 3.9, "PBE0-D3(BJ)": 3.65, "r²SCAN-D4": 3.57, "B2GP-PLYP-D3(BJ)": 3.82}, "agreement": "They agree on its sign, and span 0.33 eV (8% of ωB97M-V's).", "of_which_eV": {"zero-point": -0.24, "spin–orbit": 0.0}}, {"ion pair": "e⁻ + Si(OMe)3(OiPr) → Si(OMe)2(OiPr)⁺ + OCH3⁻ + e⁻", "eV": {"ωB97M-V": 9.68, "PBE0-D3(BJ)": 9.64, "r²SCAN-D4": 9.6, "B2GP-PLYP-D3(BJ)": 9.63}, "agreement": "They agree on its sign, and span 0.08 eV (1% of ωB97M-V's).", "of_which_eV": {"zero-point": -0.18, "spin–orbit": 0.0}}]}, {"parts": [{"species": "Si(OMe)3", "name": "trimethoxosilicon", "spins": {"Si(OMe)3": "doublet", "Si(OMe)3⁺": "singlet", "Si(OMe)3⁻": "singlet"}, "in_ωB97M-V_eV": {"adiabatic ionisation energy": 5.95, "adiabatic electron affinity": 1.53}}, {"species": "OiPr", "name": "isopropoxyl radical", "spins": {"OiPr": "doublet", "OiPr⁺": "singlet", "OiPr⁻": "singlet"}, "in_ωB97M-V_eV": {"adiabatic ionisation energy, to OiPr⁺ (rearranged)": 5.56, "adiabatic electron affinity": 1.72}, "notes": ["OiPr⁺ has 1 stretched or broken C–H bond (1.89 Å) and 1 new O–H contact at a bonding distance (0.98 Å).", "In the search's def2-SVP, the lowest form with the neutral's bonds is a triplet 4.2 eV higher, which may not be a minimum."]}], "thresholds": [{"bond dissociation energy at 0 K": "Si(OMe)3(OiPr) → Si(OMe)3 + OiPr", "eV": {"ωB97M-V": 5.46, "PBE0-D3(BJ)": 5.12, "r²SCAN-D4": 5.06, "B2GP-PLYP-D3(BJ)": 5.42}, "agreement": "They agree on its sign, and span 0.40 eV (7% of ωB97M-V's).", "of_which_eV": {"zero-point": -0.17, "spin–orbit": 0.0}}, {"dissociative ionisation": "e⁻ + Si(OMe)3(OiPr) → Si(OMe)3⁺ + OiPr + 2 e⁻", "eV": {"ωB97M-V": 11.42, "PBE0-D3(BJ)": 11.29, "r²SCAN-D4": 11.27, "B2GP-PLYP-D3(BJ)": 11.4}, "agreement": "They agree on its sign, and span 0.15 eV (1% of ωB97M-V's).", "of_which_eV": {"zero-point": -0.11, "spin–orbit": 0.0}, "dissociation_energy_of_Si(OMe)3(OiPr)⁺_into_these_in_ωB97M-V_eV": 2.12}, {"dissociative ionisation": "e⁻ + Si(OMe)3(OiPr) → Si(OMe)3 + OiPr⁺ (rearranged) + 2 e⁻", "eV": {"ωB97M-V": 11.03, "PBE0-D3(BJ)": 10.77, "r²SCAN-D4": 10.74, "B2GP-PLYP-D3(BJ)": 11.01}, "agreement": "They agree on its sign, and span 0.29 eV (3% of ωB97M-V's).", "of_which_eV": {"zero-point": -0.12, "spin–orbit": 0.0}, "dissociation_energy_of_Si(OMe)3(OiPr)⁺_into_these_in_ωB97M-V_eV": 1.73}, {"dissociative attachment": "e⁻ + Si(OMe)3(OiPr) → Si(OMe)3⁻ + OiPr", "eV": {"ωB97M-V": 3.93, "PBE0-D3(BJ)": 3.82, "r²SCAN-D4": 3.83, "B2GP-PLYP-D3(BJ)": 4.12}, "agreement": "They agree on its sign, and span 0.30 eV (8% of ωB97M-V's).", "of_which_eV": {"zero-point": -0.24, "spin–orbit": 0.0}}, {"dissociative attachment": "e⁻ + Si(OMe)3(OiPr) → Si(OMe)3 + OiPr⁻", "eV": {"ωB97M-V": 3.74, "PBE0-D3(BJ)": 3.49, "r²SCAN-D4": 3.39, "B2GP-PLYP-D3(BJ)": 3.64}, "agreement": "They agree on its sign, and span 0.35 eV (9% of ωB97M-V's).", "of_which_eV": {"zero-point": -0.22, "spin–orbit": 0.0}}, {"ion pair": "e⁻ + Si(OMe)3(OiPr) → Si(OMe)3⁻ + OiPr⁺ (rearranged) + e⁻", "eV": {"ωB97M-V": 9.49, "PBE0-D3(BJ)": 9.47, "r²SCAN-D4": 9.52, "B2GP-PLYP-D3(BJ)": 9.72}, "agreement": "They agree on its sign, and span 0.25 eV (3% of ωB97M-V's).", "of_which_eV": {"zero-point": -0.19, "spin–orbit": 0.0}}]}], "notes": ["In ωB97M-V the lowest dissociative ionisation here is e⁻ + Si(OMe)3(OiPr) → Si(OMe)3 + OiPr⁺ (rearranged) + 2 e⁻, at 11.03 eV. It's the lowest in the other methods too.", "Of the thresholds given, the lowest whose ion keeps its own bonds is e⁻ + Si(OMe)3(OiPr) → Si(OMe)2(OiPr)⁺ + OCH3 + 2 e⁻, at 11.15 eV.", "In ωB97M-V the lowest dissociative attachment here is e⁻ + Si(OMe)3(OiPr) → Si(OMe)3 + OiPr⁻, at 3.74 eV. It's the lowest in the other methods too."]}, "structures": [{"species": "Si(OMe)3(OiPr)", "spin": "singlet", "in_ωB97X-D3(BJ)": {"parts": [{"part": "Si", "count": 1, "Hirshfeld_charge_e": 0.55}, {"part": "OMe", "count": 3, "distances_Å": {"Si–O": 1.63}, "Hirshfeld_charge_e": -0.14}, {"part": "OiPr", "count": 1, "distances_Å": {"Si–O": 1.626}, "Hirshfeld_charge_e": -0.13}], "angles_degrees": {"O–Si–O": [107, 108, 114, 115]}, "zero_point_energy_eV": 6.25, "atoms_Å": "Si 0.000 0.000 0.000; C 2.285 0.750 1.160; O 1.165 1.084 0.355; H 1.969 0.456 2.174; H 2.862 -0.080 0.717; H 2.936 1.634 1.230; C -1.418 -1.733 1.455; O -0.470 -0.678 1.407; H -2.402 -1.398 1.086; H -1.086 -2.592 0.850; H -1.525 -2.053 2.503; C 0.855 -1.000 -2.322; O 0.509 -1.214 -0.963; H 1.701 -0.296 -2.413; H 0.000 -0.598 -2.890; H 1.154 -1.965 -2.759; C -2.782 1.852 0.670; C -1.718 2.056 -0.402; C -2.264 2.734 -1.650; O -1.177 0.788 -0.798; H -2.353 1.359 1.556; H -3.597 1.223 0.279; H -3.207 2.819 0.984; H -0.898 2.669 0.012; H -3.069 2.125 -2.092; H -2.670 3.728 -1.407; H -1.469 2.855 -2.401"}}, {"species": "Si(OMe)3(OiPr)⁺", "spin": "doublet", "⟨S²⟩_in_ωB97M-V": 0.75, "starts_relaxed": {"by the learned potential": 40, "by DFT": 3}, "in_ωB97X-D3(BJ)": {"parts": [{"part": "Si", "count": 1, "Hirshfeld_charge_e": 0.61, "Hirshfeld_spin": 0.01}, {"part": "OMe", "count": 1, "distances_Å": {"Si–O": 1.603}, "Hirshfeld_charge_e": -0.05, "Hirshfeld_spin": 0.0}, {"part": "OMe", "count": 2, "distances_Å": {"Si–O": 1.593}, "Hirshfeld_charge_e": -0.04, "Hirshfeld_spin": 0.03}, {"part": "OiPr", "count": 1, "distances_Å": {"Si–O": 1.764}, "Hirshfeld_charge_e": 0.51, "Hirshfeld_spin": 0.93}], "angles_degrees": {"O–Si–O": [100, 104, 105, 113, 114, 118]}, "zero_point_energy_eV": 6.174, "atoms_Å": "Si 0.000 0.000 0.000; C 2.207 0.987 1.232; O 1.044 1.149 0.400; H 1.926 0.542 2.198; H 2.949 0.350 0.729; H 2.637 1.983 1.398; C -1.330 -1.981 1.338; O -0.724 -0.680 1.246; H -2.416 -1.886 1.195; H -0.912 -2.661 0.583; H -1.127 -2.372 2.344; C 1.322 -0.886 -2.232; O 0.416 -1.039 -1.131; H 1.990 -0.025 -2.079; H 0.746 -0.750 -3.158; H 1.920 -1.804 -2.309; C -2.107 2.449 0.881; C -1.435 2.312 -0.603; C -2.339 2.904 -1.659; O -1.273 0.973 -0.737; H -1.423 2.038 1.632; H -3.067 1.918 0.868; H -2.237 3.534 0.997; H -0.459 2.812 -0.455; H -3.313 2.393 -1.681; H -2.495 3.974 -1.461; H -1.863 2.796 -2.646"}}], "run_times": ["ωB97X-D3(BJ) relaxations of a neutral species, with its vibrations, and its single points in four functionals and with spin–orbit coupling, and its ions at that structure, its Hartree–Fock orbitals and its dipole in small fields, in PySCF (27 atoms): 1,435 s on 16 vCPUs (AMD EPYC).", "search over the ions' shapes, conformers and spins, with the learned potential OrbMol-v2, 5 runs (5 to 27 atoms): 34 to 190 s each on 4 vCPUs (AMD EPYC, Intel Xeon).", "ωB97X-D3(BJ) relaxations of a cation, with its vibrations, and its single points in four functionals and with spin–orbit coupling, in PySCF (27 atoms): 2,542 s on 16 vCPUs (AMD EPYC).", "ωB97X-D3(BJ) relaxations of an anion, in PySCF (27 atoms): 815 s on 16 vCPUs (AMD EPYC).", "ωB97X-D3(BJ) relaxations of a neutral species, with its vibrations, and its single points in four functionals and with spin–orbit coupling, and its ions at that structure, its Hartree–Fock orbitals and its dipole in small fields, in PySCF, 2 runs (16 to 22 atoms): 677 to 1,486 s each on 8 vCPUs (AMD EPYC, Intel Xeon).", "ωB97X-D3(BJ) relaxations of a cation, with its vibrations, and its single points in four functionals and with spin–orbit coupling, in PySCF, 2 runs (16 to 22 atoms): 380 to 1,198 s each on 8 vCPUs (AMD EPYC).", "ωB97X-D3(BJ) relaxations of an anion, with its vibrations, and its single points in four functionals and with spin–orbit coupling, in PySCF, 2 runs (16 to 22 atoms): 639 to 2,074 s each on 8 vCPUs (AMD EPYC).", "ωB97X-D3(BJ) relaxations of a neutral species, with its vibrations, and its single points in four functionals and with spin–orbit coupling, and its ions at that structure, its Hartree–Fock orbitals and its dipole in small fields, in PySCF, 2 runs (5 to 11 atoms): 64 to 657 s each on 4 vCPUs (AMD EPYC).", "ωB97X-D3(BJ) relaxations of a cation, with its vibrations, and its single points in four functionals and with spin–orbit coupling, in PySCF, 2 runs (5 to 11 atoms): 71 to 291 s each on 4 vCPUs (AMD EPYC).", "ωB97X-D3(BJ) relaxations of an anion, with its vibrations, and its single points in four functionals and with spin–orbit coupling, in PySCF, 2 runs (5 to 11 atoms): 70 to 451 s each on 4 vCPUs (AMD EPYC)."]}